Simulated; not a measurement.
{"formula": "ScFeGe", "space_group": "P-62m", "property": "orbital make-up of the electronic states", "method": {"name": "r²SCAN, with Löwdin's projections of the states", "program": "our DFT code", "known_error": "In our tests on 61 crystals, our DFT code and VASP agreed within 0.05 eV on a centre and 1 point on a share nine times in ten, but another choice of orbitals often changes a share by 10 to 60% of itself, and typically moves a centre by 0.1 eV, or by 0.3 for an early metal's d and 0.7 for a metal's p."}, "notes": ["Our DFT code projects the states on free atoms' orbitals, made orthogonal by Löwdin's method, and our own script averages over energy, so counts and shares are approximate.", "A shell's centre is the mean energy of the middle 80% of its filled states, over all its element's atoms, and its marks are the means around their 10% and 90% points. Its count includes its share of the bonds, so a formally empty shell has one too.", "Energies are from the Fermi level, and states are counted down to −12 eV, or −17 for Sc 3d, Ge 4s and Ge 4p. A shell may have gaps between its marks, so its centre is a mean and needn't be a level. Weight in a distant band can pull a mark far out, and the centre too.", "Densities of states are of both spins, and are converged to about 5%, except beside narrow peaks and in dips. Those at the Fermi level are averaged over about 0.1 eV, so beside a steep edge they take in its tail.", "The rest of the states lies in shells that aren't named, such as most elements' outer s, or in no orbital, as between the atoms. Most metals' empty p shells aren't projected on, so their neighbours' counts and shares take in part of that weight.", "The d shell of Sc is wide enough to take in part of the neighbours' states, so its weight in the filled states and at the Fermi level can be too high.", "The remaining notes are on the crystal's structure and ground state.", "r²SCAN puts the magnetic metals Cr, Fe and Co too low in energy beside many of their compounds, so one that has been made can seem unstable, most of all where that element is among its competing phases.", "r²SCAN can give a metal moments that are too large, or that the real one lacks, and can choose the wrong order."], "caution": "The crystal's structure or ground state is in some doubt; see the notes after the results.", "structure": {"cell": {"a": 6.511, "c": 4.009}, "sites": [["Sc", "3f", 0.4221, 0, 0], ["Fe", "3g", 0.7786, 0, 0.5], ["Ge", "1a", 0, 0, 0], ["Ge", "2d", "1/3", "2/3", 0.5]], "relaxed_in": "r²SCAN", "starting_structure": "a calculated one from the Materials Project"}, "values": {"filled_shells": {"Sc 3d": {"electrons_per_atom": 1.9, "centre_eV": -1.93, "lower_mark_eV": -6.1, "upper_mark_eV": -0.3}, "Fe 3d": {"electrons_per_atom": 6.7, "centre_eV": -2.64, "lower_mark_eV": -4.3, "upper_mark_eV": -0.6}, "Ge 4s": {"electrons_per_atom": 1.4, "centre_eV": -9.09, "lower_mark_eV": -10.2, "upper_mark_eV": -5.8}, "Ge 4p": {"electrons_per_atom": 3.5, "centre_eV": -2.92, "lower_mark_eV": -5.1, "upper_mark_eV": -1.1}}, "states_at_the_fermi_level_per_eV_per_atom": 0.24, "mean_states_per_eV_per_atom_in_ranges_from_the_fermi_level": {"−1.5 to 0 eV": 0.76, "−0.3 to 0 eV": 0.8, "0 to 0.3 eV": 0.26, "0 to 1.5 eV": 0.71}, "shares_at_the_fermi_level_percent": {"Fe 3d": 46, "Sc 3d": 35, "Ge 4p": 11, "Ge 4s": 1, "the rest": 7}, "states_at_the_fermi_level_per_eV_per_atom_of_its_element": {"Sc 3d": 0.26, "Fe 3d": 0.33, "Ge 4s": 0.005, "Ge 4p": 0.077}}, "ground_state": {"method": "r²SCAN", "program": "our DFT code", "energy_above_hull_meV_per_atom": 23, "magnetic_order": "antiferromagnetic"}, "notes_on_the_results": {"notes": ["Within 1.5 eV of the Fermi level the density of states, per eV and atom and averaged over about 0.1 eV, is highest (0.98) at +1.45 eV. Within 1.5 eV of the Fermi level it is lowest (0.20) at +0.10 eV.", "The remaining notes are on the crystal's structure and ground state.", "Learned potentials relaxed some other structures of this formula and put them higher, and DFT didn't calculate them, so one may still be lower.", "In its magnetic order, a distortion shifts atoms by up to 0.01 Å, which is averaged out in the structure that is given."]}, "run_times": {"this_property": ["Our DFT code, r²SCAN single point with density of states (18 atoms, 7×7×7 k-mesh, 13×13×13 k-mesh for the density of states, spin-polarised): 3.0 min on 16 vCPUs (AMD EPYC)."]}}